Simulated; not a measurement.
{"formula": "MgHgCd2Se4", "space_group": "I-42m", "property": "piezoelectric response", "method": {"name": "r²SCAN+rVV10, from the Berry phases and stresses of strained cells, the Born charges and the vibrations at Γ, at 0 K, with the response to a field in r²SCAN", "program": "dft", "known_error": "In our tests of r²SCAN on three crystals like wurtzite, d₃₃ was 2 to 20% from the measured one, and a soft crystal's coefficients, or those whose electrons' and atoms' parts largely cancel, can be much further off."}, "notes": ["The coefficients are the independent ones of one domain, in Voigt's notation, with x along a and y in the plane of a and b. e is for a held strain, and d for a free crystal.", "The values leave out spin–orbit coupling.", "The remaining notes are on the crystal's structure and ground state.", "Without spin–orbit coupling, a narrow gap in r²SCAN+rVV10 of a compound of Sb, Te, Hg or Tl can be too wide as well as too narrow.", "With spin–orbit coupling a gap in r²SCAN+rVV10 is usually too narrow, so it needn't be nearer the real one than the gap without."], "caution": "Some of these results are doubtful; see the notes after them.", "values": {"largest_longitudinal_e_C_per_m2": 0.29, "largest_longitudinal_d_pC_per_N": 6.6, "largest_shear_d_pC_per_N": 11.7, "size_of_hydrostatic_d_pC_per_N": 0.0, "largest_longitudinal_g_mV_m_per_N": 65.7, "largest_thickness_coupling_k2_percent": 1.0, "largest_shear_thickness_coupling_k2_percent": 3.0, "largest_clamped_film_e31f_C_per_m2": 0.28, "largest_harvesting_figure_GPa": 0.8, "e_C_per_m2": {"e14": 0.25, "e36": 0.24}, "d_pC_per_N": {"d14": 11.7, "d36": 11.1}, "elastic_constants_GPa": {"C11": 63.1, "C12": 47.4, "C13": 47.7, "C33": 64.3, "C44": 21.7, "C66": 21.7}}, "structure": {"cell": {"a": 6.058, "c": 12.169}, "sites": [["Mg", "2a", 0, 0, 0], ["Hg", "2b", 0, 0, 0.5], ["Cd", "4d", 0, 0.5, 0.25], ["Se", "8i", 0.2423, 0.2423, 0.1232]], "relaxed_in": "r²SCAN+rVV10", "starting_structure": "a calculated one from the Alexandria database"}, "ground_state": {"method": "r²SCAN+rVV10", "program": "dft", "energy_above_hull_meV_per_atom": 18, "magnetic_order": "none"}, "notes_on_the_results": {"notes": ["The longitudinal e is largest in size along (x, y, z) = (0.58, 0.58, 0.58), at +0.29 C/m². Of that, −0.75 comes from the electrons with the atoms held, and +1.04 from the atoms' shifts.", "A plate's most nearly longitudinal thickness vibration has a coupling k² of up to 1.0%, with the plate's normal along (x, y, z) = (0.58, 0.58, 0.57). Along it, the static permittivity with the cell held is 11.1, and the stiffness against stretching is 82 GPa. A shear thickness vibration's k² is up to 3.0%, with the normal along the lattice's [110].", "In a film that its substrate holds in the plane, the transverse coefficient e₃₁,f, which is the charge on its faces for a stretch in the plane, is up to 0.28 C/m² in size, with the film's normal along (x, y, z) = (0.58, 0.58, 0.58). The harvesting figure e₃₁,f²/ε is up to 0.8 GPa, with the normal along (x, y, z) = (0.58, 0.58, 0.58), where the film's relative permittivity is 11.2.", "In size, the largest longitudinal d is 6.6 pC/N, along (x, y, z) = (0.58, 0.58, 0.58). The largest voltage coefficient g of a plate with electrodes on its faces, which is d over the free crystal's permittivity, both along its normal, is 65.7 mV m/N, along (x, y, z) = (0.58, 0.58, 0.57). The largest shear coefficient of any cut is 11.7 pC/N in size, with the field along a, and the shear in the plane normal to the field. The crystal isn't polar, so an equal pressure on all sides gives no polarisation.", "The electrons' and the atoms' parts largely cancel, so e and the figures that follow from it are rough."]}, "run_times": {"this_property": ["r²SCAN+rVV10 finite-difference Γ-point phonons with their ground state (8 atoms, 5×5×5 k-mesh): 3.1 min on 16 vCPUs (AMD EPYC).", "r²SCAN DFPT permittivity and Born charges with their ground state (8 atoms, 5×5×5 k-mesh, 10×10×10 k-mesh for the field's response in a reduced basis): 3.2 min on 16 vCPUs (AMD EPYC).", "r²SCAN+rVV10 single point with Berry-phase polarisation, 5 runs (8 atoms, 6×6×6 k-mesh): 75 s to 2.7 min each on 4 vCPUs, summing to 9.7 min.", "Together these used 2.3 vCPU-hours."]}}